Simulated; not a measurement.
{"formula": "La3In2Al4", "space_group": "C2/m", "property": "electric field gradients and quadrupole couplings", "method": {"name": "r²SCAN", "program": "dft", "known_error": "In our tests on 74 crystals, 83 quadrupole couplings of various elements lay typically 10% from the measured ones, and within 25% four times in five, though small ones can be far off."}, "notes": ["The gradients are for atoms at rest. Vzz is the tensor's principal value of largest size. A coupling is the size of eQVzz/h, for the isotope's tabulated quadrupole moment Q (Stone, IAEA, INDC(NDS)-0833, 2021). A site's number counts its element's sites in the structure's order.", "Spin–orbit coupling is left out, which can move the gradients at and beside In. In our tests it moved some heavy elements' by next to nothing, and Bi's in Bi₂Se₃ by over half."], "caution": "Some of these results are doubtful; see the notes after them.", "values": {"sites": {"La1": {"Vzz_1e21_V_per_m2": 2.49, "asymmetry": 0.52, "isotope": "139La", "quadrupole_coupling_size_MHz": 12.4, "highest_NQR_line_MHz": 2.58}, "La2": {"Vzz_1e21_V_per_m2": 2.2, "asymmetry": 0.36, "isotope": "139La", "quadrupole_coupling_size_MHz": 11.0, "highest_NQR_line_MHz": 2.32}, "In": {"Vzz_1e21_V_per_m2": 1.94, "asymmetry": 0.32, "isotope": "115In", "quadrupole_coupling_size_MHz": 36.2, "highest_NQR_line_MHz": 5.98}, "Al1": {"Vzz_1e21_V_per_m2": -0.63, "asymmetry": 0.71, "Vzz_axis": "towards a neighbouring Al", "isotope": "27Al", "quadrupole_coupling_size_MHz": 2.22, "highest_NQR_line_MHz": 0.617}, "Al2": {"Vzz_1e21_V_per_m2": -0.59, "asymmetry": 0.56, "Vzz_axis": "along b", "isotope": "27Al", "quadrupole_coupling_size_MHz": 2.11, "highest_NQR_line_MHz": 0.599}}}, "structure": {"cell": {"a": 11.986, "b": 4.548, "c": 9.081, "beta": 101.39}, "sites": [["La", "2a", 0, 0, 0], ["La", "4i", 0.3345, 0, 0.3311], ["In", "4i", 0.3869, 0, 0.7222], ["Al", "4i", 0.0531, 0, 0.3919], ["Al", "4i", 0.2738, 0, 0.9478]], "relaxed_in": "r²SCAN", "starting_structure": "a calculated one from the Alexandria database"}, "ground_state": {"method": "r²SCAN", "program": "dft", "energy_above_hull_meV_per_atom": 20, "magnetic_order": "none"}, "notes_on_the_results": {"notes": ["By Löwdin's projections, Al1's p orbital along the axis of Vzz holds 0.76 electrons, and the two across it 0.79 each on average; Al2's p orbital along the axis of Vzz holds 0.77 electrons, and the two across it 0.80 each on average. These counts move charge from anions to cations, so they compare only between sites with like neighbours, and to about 0.03 electron. In our tests an imbalance of under 0.2 electron followed the gradient poorly.", "At La1, La2 and In, a coarser mesh of k-points may change the gradient by up to a quarter, or by 0.04 × 10²¹ V/m² where it is small."]}, "run_times": {"this_property": ["r²SCAN single point with electric field gradients, 2 runs (9 atoms): 14 s (784 k-points) and 29 s (1,728 k-points) on 16 vCPUs (AMD EPYC).", "r²SCAN single point (9 atoms, 432 k-points): 9 s on 16 vCPUs (AMD EPYC).", "Together these used 14 vCPU-minutes."]}}